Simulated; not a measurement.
{"material": "amorphous Hf₈₄Al₁₀La₆ oxide", "family": "amorphous high-κ oxides", "design": {"base": "Hf", "second": "La", "second_percent": 6, "third": "Al", "third_percent": 10, "fourth": null, "fourth_percent": 0, "nitrogen": 0}, "nominal_atomic_percent": {"Al": 3.42, "Hf": 28.77, "La": 2.05, "O": 65.75}, "method": "The learned potential PET-MAD-S 1.6 cooled 6 melts of about 101 atoms (starting temperature 3800 to 4500 K) at 85 to 99 K/ps, with its pressure corrected to DFT's, to 45% of their starting temperature, and then to 300 K in a few ps. r²SCAN+rVV10 then relaxed each glass's atoms and volume at 0 K. Springs kept the hot anions from pairing. So fast a quench leaves more disorder than a real glass has, and the composition may really crystallise or unmix. VASP then calculated the cells in r²SCAN+rVV10 at one k-point, without spin. A cell counts as relaxed if no force is over 0.15 eV/Å. A learned potential proposes how the ions follow a strain or a field, and directions in which it slides are pinned. That can leave one cell's modulus a fifth too high. The moduli are Voigt's averages, an upper bound. Neighbours are counted within 1.32 times the cation's usual distance to its three nearest anions, and their means are over the cations. The mean bond length averages each kind of bond's median. The formation energy is from the elements' crystals and molecules, whose runs had their own cutoff and k-meshes, with no correction. The electrons' responses are plain r²SCAN's. The spectrum is of independent electrons on a finer mesh, with the empty bands raised by HSE06's shift. Tauc's line is fitted where α is 30,000 to 200,000 per cm, and no gap is given where it ends well below the cells' lowest transitions. The index is at 633 nm, from ε∞ in a finite field, with that spectrum's dispersion.", "check_against_measurements": {"summary": "Against measurements on dense films and bulk glasses of oxides and oxynitrides, this method's mean error, and its root-mean-square error in a change, were: density 1% low and 5% (45 cases); Young's modulus 18% low and 21% (29 cases); index 1% high and 3% (34 cases); dielectric constant κ 3% low and 37% (76 cases); Tauc gap 13% low and 23% (31 cases, and 1 with no value). Over amorphous materials of all sorts, they were 1% high and 2% for 50 bond lengths, and 1% high and 13% for 53 coordination numbers. No formation energy or thermal conductivity was compared.", "properties": {"density": {"bar": "met", "least_change_taken_as_resolved": "12%"}, "Young's modulus": {"bar": "missed, with an error in a change of 21% (23% among films), against a bar of 11% and 64% for predicting no change", "least_change_taken_as_resolved": "26%"}, "refractive index": {"bar": "missed, with an error in a change of 4.1% among films, against a bar of 3.5% and 19% for predicting no change", "least_change_taken_as_resolved": "7%"}, "dielectric constant κ": {"bar": "missed, with an error in a change of 37% (45% among films), against a bar of 15% and 90% for predicting no change", "least_change_taken_as_resolved": "57%"}, "Tauc gap": {"bar": "missed, with an error in a change of 23%, against a bar of 9% and 39% for predicting no change", "least_change_taken_as_resolved": "26%"}, "mean bond length": {"bar": "missed, with an error in a change of 2.7% among films, against a bar of 2% and 22% for predicting no change", "least_change_taken_as_resolved": "4%"}, "mean coordination number": {"bar": "missed, with an error in a change of 13% (15% among films), against a bar of 10% and 69% for predicting no change", "least_change_taken_as_resolved": "17%"}}}, "density_g_per_cm3": {"mean": 8.903, "standard_error": 0.128, "cells": 6}, "youngs_modulus_gpa": {"mean": 145.514, "standard_error": 9.306, "cells": 6}, "refractive_index": {"mean": 2.085, "standard_error": 0.007, "cells": 4}, "static_dielectric_constant": {"mean": 19.763, "standard_error": 0.455, "cells": 4}, "tauc_gap_ev": {"mean": 5.454, "standard_error": 0.077, "cells": 4}, "mean_coordination": {"mean": 6.353, "standard_error": 0.07, "cells": 6}, "mean_bond_length_angstrom": {"mean": 2.118, "standard_error": 0.005, "cells": 6}, "formation_energy_ev_per_atom": {"mean": -3.696, "standard_error": 0.007, "cells": 6}, "reuss_lower_bound_on_youngs_modulus_gpa": 133.569, "neighbours": {"Al": {"O": {"number": 4.762, "median_distance_angstrom": 1.819}}, "Hf": {"O": {"number": 6.462, "median_distance_angstrom": 2.109}}, "La": {"O": {"number": 7.462, "median_distance_angstrom": 2.532}}, "O": {"Al": {"number": 0.252, "median_distance_angstrom": 1.819}, "Hf": {"number": 2.816, "median_distance_angstrom": 2.109}, "La": {"number": 0.244, "median_distance_angstrom": 2.532}}}, "spectrum": {"note": "Near and below the gap it includes the defect states that so fast a quench leaves.", "photon_energy_ev": [4.5, 5.0, 5.5, 6.0, 6.5, 7.0, 7.5, 8.0, 8.5], "epsilon_2": [0.0, 0.0, 0.036, 0.365, 1.154, 2.55, 3.909, 4.896, 5.287]}, "notes_on_the_results": {"remarks": ["HSE06's highest filled and lowest empty levels at Γ, which may be a defect's, lie 5.24, 5.22, 5.41, 5.45 eV apart in the cells. It puts the six levels on each side of the gap 1.13 eV further apart, on average, than r²SCAN does.", "Tauc's line is fitted to the cells' mean r²SCAN spectrum of independent electrons, raised by that much, where α is 30,000 to 200,000 cm⁻¹. α first reaches 10,000 cm⁻¹ at 5.65 eV and 100,000 cm⁻¹ at 6.35 eV.", "The cells' own indices are 2.068, 2.086, 2.103, 2.082, and those cells' mean density is 9.074 g/cm³."]}, "run_times": ["melt and quench on the learned potential PET-MAD-S 1.6 (with VASP's single points, to correct its pressure), 6 runs (97 to 102 atoms): 3,452 to 8,901 s each on 4 vCPUs (AMD EPYC, Intel Xeon).", "r²SCAN+rVV10 relaxation in VASP, 6 runs (97 to 102 atoms): 358 to 1,126 s each on 16 vCPUs (AMD EPYC).", "r²SCAN response to a field in VASP, 4 runs (97 to 102 atoms): 2,144 to 2,527 s each on 16 vCPUs (AMD EPYC).", "r²SCAN+rVV10 force constants in VASP, 4 runs (97 to 102 atoms): 527 to 1,769 s each on 16 vCPUs (AMD EPYC).", "r²SCAN+rVV10 elastic constants in VASP, 6 runs (97 to 102 atoms): 1,004 to 2,261 s each on 16 vCPUs (AMD EPYC).", "HSE06 levels in VASP, 4 runs (97 to 102 atoms): 323 to 459 s each on 16 vCPUs (AMD EPYC).", "r²SCAN optical spectrum in VASP, 4 runs (97 to 102 atoms): 756 to 1,018 s each on 16 vCPUs (AMD EPYC)."]}